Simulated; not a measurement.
{"formula": "BaY2CuO5", "space_group": "Pnma", "property": "relaxed structure and ground state", "method": {"name": "r²SCAN0", "program": "dft", "in_general": "The crystal is relaxed with density functional theory in a plane-wave PAW code, using r²SCAN0, a hybrid of r²SCAN with a quarter of exact exchange, with spin. DFT starts from a learned potential's guess (PET-MAD or PET-OMat) where that lies near the starting structure, and from the starting structure too where the guess goes far. A few collinear magnetic orders are tried wherever a moment survives, and the relaxation keeps the starting symmetry unless such an order lowers it. All this is at 0 K, for perfectly ordered crystals, without zero-point energy, spin–orbit coupling, a Hubbard U or long-range dispersion forces. Here r²SCAN relaxes each crystal first and searches its magnetic orders. r²SCAN0 then relaxes it again on a coarser k-mesh, and its energy is corrected to the usual mesh by the change that r²SCAN shows between the two. In HSE06, where we tested it, that leaves an error of about 2 meV per atom in an insulator, and up to 20 in a metal. Where both functionals give a crystal no moments and a gap of over 0.15 eV, and r²SCAN shows that the coarser mesh displaces its structure, that is corrected in the same way."}, "structure": {"cell": {"a": 12.117, "b": 5.637, "c": 7.111}, "sites": [["Ba", "4c", 0.0954, 0.25, 0.0694], ["Y", "4c", 0.2117, 0.25, 0.616], ["Y", "4c", 0.4261, 0.25, 0.8959], ["Cu", "4c", 0.3402, 0.25, 0.2864], ["O", "4c", 0.3997, 0.25, 0.5802], ["O", "8d", 0.0679, 0.5077, 0.665], ["O", "8d", 0.228, 0.0052, 0.3554]], "relaxed_in": "r²SCAN0", "starting_structure": "a measured one from the Crystallography Open Database", "before_relaxation": {"space_group": "Pnma", "cell": {"a": 12.179, "b": 5.659, "c": 7.132}, "sites": [["Ba", "4c", 0.0952, 0.25, 0.0698], ["Y", "4c", 0.2118, 0.25, 0.6163], ["Y", "4c", 0.4261, 0.25, 0.8958], ["Cu", "4c", 0.3406, 0.25, 0.2873], ["O", "4c", 0.3996, 0.25, 0.5801], ["O", "8d", 0.0675, 0.5072, 0.6655], ["O", "8d", 0.2276, 0.0044, 0.3562]]}}, "values": {"volume_Å3_per_atom": 13.49, "density_g_per_cm3": 6.27, "formation_energy_eV_per_atom": -3.061, "band_gap_eV": 5.29, "least_direct_gap_eV": 5.29, "magnetic_order": "antiferromagnetic", "net_spin_moment_μB_per_formula_unit": 0.0, "largest_atomic_spin_moment_μB": 0.75}, "measured": ["Measured at 293 K: a = 12.179 Å, b = 5.659 Å and c = 7.132 Å (Hsu et al., Acta Crystallographica B, 1996; COD 2101545). The relaxed volume is 1.2% smaller. In the measured cell, the relaxed fractional coordinates put every atom within 0.01 Å of its measured place."], "notes_on_the_results": {"notes": ["Relaxed BaY₂CuO₅: space group Pnma, 36 atoms in the primitive cell, 13.49 Å³ per atom, 6.27 g/cm³", "Neighbours: Ba has 11 O at 2.60 to 3.24 Å. Y1 has 7 O at 2.29 to 2.35 Å. Y2 has 7 O at 2.27 to 2.37 Å and 1 Cu at 2.97 Å. Cu has 5 O (2 at 1.96, 2 at 2.00 and 1 at 2.21 Å) and 2 Y at 2.81 and 2.97 Å [CuO₅ square pyramid]. O1 has 1 Cu at 2.21 Å, 2 Y at 2.27 and 2.29 Å and 3 Ba (1 at 2.60 and 2 at 2.82 Å). O2 and O3 have 1 Cu at 1.96 to 2.00 Å, 3 Y at 2.29 to 2.37 Å and 2 Ba at 2.94 to 3.24 Å. The shortest Ba–Cu distance is 3.26 Å, Y–Y 3.27 Å, Ba–Y 3.52 Å and Ba–Ba 3.78 Å.", "Formation energy: −3.061 eV per atom, from bcc Ba (space group Im-3m), hcp Y (space group P6_3/mmc, antiferromagnetic in the lowest state that our search found in r²SCAN0, unlike the real metal), fcc Cu (space group Fm-3m) and O₂ molecules.", "Magnetism: antiferromagnetic, with no net moment. Spins are opposed in half of the Cu–Cu pairs at 5.04 Å and in all at 5.64 Å. The spins form alternating (011) layers, 4.4 Å apart. The moments within atomic spheres, whose radii are about 0.4 of each atom's shortest bond and so grow with it, are Cu ±0.75, O2 ±0.07, O3 ±0.07 μB. r²SCAN searched the magnetic orders from 14 collinear starts, and its best with opposed spins was then relaxed in r²SCAN0, as were parallel spins. In r²SCAN0 it lies 4.2 meV per Cu below them. The hybrid's coarser k-mesh shifts r²SCAN's own difference between the two by 7 meV per Cu, and may shift the hybrid's by much of that. So that difference isn't given as the energy between orders. In r²SCAN itself, the best order with opposed spins lies 8.9 meV per Cu below parallel spins.", "r²SCAN had relaxed the crystal to 13.68 Å³ per atom.", "Band gap (r²SCAN0): 5.29 eV, direct. That is in the zone of the magnetic cell, which is twice as large as the crystal's primitive cell and folds its bands. On this structure r²SCAN's gap is 1.62 eV, and direct."]}, "run_times": {"this_calculation": ["The learned potential PET-MAD, first guess at the structure, which DFT may not use (36 atoms): 17 s on 4 vCPUs (AMD EPYC).", "r²SCAN single point, 18 runs (spin-polarised): from 12 s (36 atoms, 24 k-points, light settings) to 77 s (72 atoms, 48 k-points) on 16 vCPUs, summing to 8.3 min.", "r²SCAN single point, 7 runs (36 atoms): from 20 s (18 k-points, light settings) to 54 s (18 k-points, spin-polarised, light settings) on 4 vCPUs (Intel Xeon), summing to 4.1 min.", "r²SCAN relaxation (36 atoms, 40 k-points, spin-polarised, 6 steps): 25 s on 16 vCPUs (AMD EPYC).", "r²SCAN0 single point (72 atoms, 3 k-points, spin-polarised): 39 s on 32 vCPUs (AMD EPYC).", "r²SCAN0 single point (36 atoms, 6 k-points, spin-polarised): 39 s on 16 vCPUs (AMD EPYC).", "PBEsol+U single point, 4 runs (spin-polarised): from 17 s (36 atoms, 6 k-points) to 45 s (72 atoms, 4 k-points) on 4 vCPUs (Intel Xeon), summing to 1.9 min.", "PBEsol+U search for the lowest filling of the orbitals, 2 runs (spin-polarised, light settings): 22 s (36 atoms, 6 k-points) and 69 s (72 atoms, 4 k-points) on 4 vCPUs (Intel Xeon).", "r²SCAN0 single point (72 atoms, 3 k-points, spin-polarised): 7.1 min on 32 vCPUs (Intel Xeon).", "r²SCAN0 single point (36 atoms, 6 k-points, spin-polarised): 2.6 min on 16 vCPUs (AMD EPYC).", "r²SCAN0 relaxation (72 atoms, 3 k-points, spin-polarised, 6 steps): 2.6 min on 32 vCPUs (Intel Xeon).", "r²SCAN0 relaxation (36 atoms, 6 k-points, spin-polarised, 6 steps): 1.8 min on 16 vCPUs (AMD EPYC).", "r²SCAN single point with band energies, 3 runs (72 atoms, 48 k-points, spin-polarised): from 96 s (bands at 32 k-points) to 2.2 min (bands at 55 k-points) on 16 vCPUs (AMD EPYC), summing to 5.7 min.", "r²SCAN0 single point with band energies (72 atoms, 4 k-points, bands at 1 k-point, spin-polarised): 82 s on 32 vCPUs (Intel Xeon).", "Together these used 12 vCPU-hours."]}}